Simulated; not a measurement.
{"formula": "KBeP", "space_group": "C2/m", "property": "electric field gradients and quadrupole couplings", "method": {"name": "r²SCAN", "program": "dft", "known_error": "In our tests on 74 crystals, 83 quadrupole couplings of various elements lay typically 10% from the measured ones, and within 25% four times in five, though small ones can be far off."}, "notes": ["The gradients are for atoms at rest. Vzz is the tensor's principal value of largest size. A coupling is the size of eQVzz/h, for the isotope's tabulated quadrupole moment Q (Stone, IAEA, INDC(NDS)-0833, 2021).", "The remaining notes are on the crystal's structure and ground state.", "The gap in r²SCAN is typically 20 to 30% too narrow, by our tests."], "caution": "Some of these results are doubtful; see the notes after them.", "values": {"sites": {"K": {"Vzz_1e21_V_per_m2": 0.82, "asymmetry": 0.84, "Vzz_axis": "along b", "isotope": "39K", "quadrupole_coupling_size_MHz": 1.2, "highest_NQR_line_MHz": 0.664}, "Be": {"Vzz_1e21_V_per_m2": 0.9, "asymmetry": 0.22, "isotope": "9Be", "quadrupole_coupling_size_MHz": 1.15, "highest_NQR_line_MHz": 0.582}, "P": {"Vzz_1e21_V_per_m2": 2.34, "asymmetry": 0.11}}}, "structure": {"cell": {"a": 12.736, "b": 3.712, "c": 5.964, "beta": 105.2}, "sites": [["K", "4i", 0.0887, 0, 0.3119], ["Be", "4i", 0.215, 0, 0.9145], ["P", "4i", 0.359, 0, 0.1994]], "relaxed_in": "r²SCAN", "starting_structure": "a calculated one from the Alexandria database"}, "ground_state": {"method": "r²SCAN", "program": "dft", "energy_above_hull_meV_per_atom": 0, "magnetic_order": "none"}, "notes_on_the_results": {"notes": ["Where the asymmetry is near 1, Vzz's sign and axis say little."]}, "run_times": {"this_property": ["r²SCAN single point with electric field gradients (6 atoms, 336 k-points): 12 s on 4 vCPUs (Intel Xeon)."]}}